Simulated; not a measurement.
{"formula": "Mg6RhPd", "space_group": "I4/mmm", "property": "electric field gradients and quadrupole couplings", "method": {"name": "r²SCAN", "program": "our DFT code", "known_error": "In our tests on 74 crystals, 83 quadrupole couplings of various elements lay typically 10% from the measured ones, and within 25% four times in five, though small ones can be far off."}, "notes": ["The gradients are for atoms at rest. Vzz is the tensor's principal value of largest size. A coupling is the size of eQVzz/h, for the isotope's tabulated quadrupole moment Q (Stone, IAEA, INDC(NDS)-0833, 2021). A site's number counts its element's sites in the structure's order.", "The gradient at Pd is what is left of large parts that cancel. In our repeats of gradients over 0.3 × 10²¹ V/m² that passed our other checks, our DFT code's and VASP's sizes differed by over a quarter at 3 of 36 sites of Pd and 12 of 55 of Pt."], "caution": "Some of these results are doubtful; see the notes after them.", "structure": {"cell": {"a": 4.49, "c": 14.803}, "sites": [["Mg", "4e", 0, 0, 0.2455], ["Mg", "8g", 0, 0.5, 0.101], ["Rh", "2a", 0, 0, 0], ["Pd", "2b", 0, 0, 0.5]], "relaxed_in": "r²SCAN", "starting_structure": "a calculated one from the Alexandria database"}, "values": {"sites": {"Mg1": {"Vzz_1e21_V_per_m2": 0.3, "asymmetry": 0.0, "Vzz_axis": "along c", "isotope": "25Mg", "quadrupole_coupling_size_MHz": 1.44, "highest_NQR_line_MHz": 0.432}, "Mg2": {"Vzz_1e21_V_per_m2": -0.52, "asymmetry": 0.35, "Vzz_axis": "at right angles to c", "isotope": "25Mg", "quadrupole_coupling_size_MHz": 2.51, "highest_NQR_line_MHz": 0.737}, "Rh": {"Vzz_1e21_V_per_m2": 1.4, "asymmetry": 0.0}, "Pd": {"Vzz_1e21_V_per_m2": 5.13, "asymmetry": 0.0, "isotope": "105Pd", "quadrupole_coupling_size_MHz": 81.9, "highest_NQR_line_MHz": 24.6}}}, "ground_state": {"method": "r²SCAN", "program": "our DFT code", "energy_above_hull_meV_per_atom": 36, "magnetic_order": "none"}, "notes_on_the_results": {"notes": ["At Mg1, a coarser mesh of k-points changes the gradient by 10%.", "At Rh and Pd, a coarser mesh of k-points may change the gradient by up to a quarter, or by 0.04 × 10²¹ V/m² where it is small."]}, "run_times": {"this_property": ["Our DFT code, r²SCAN single point with electric field gradients (8 atoms, 2,700 k-points): 7 s on 16 vCPUs (AMD EPYC).", "Our DFT code, r²SCAN single point with electric field gradients (8 atoms, 1,200 k-points): 14 s on 4 vCPUs (AMD EPYC).", "Together these used 2.8 vCPU-minutes."]}}